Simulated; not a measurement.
{"formula": "BaPt2In3", "space_group": "C2/m", "property": "relaxed structure and formation energy", "method": {"name": "r²SCAN", "program": "our DFT code", "known_error": "On alloys and other crystals with few anions or none in our tests, it missed measured formation enthalpies by 0.05 eV per atom and volumes by 1.5% on average. Its competing phases and elements may have used any of our builds. Put on one zero, their energies agreed within 0.13 meV per atom in nine of ten, but about one magnetic run in fifty ended in another state."}, "notes": ["A learned potential took the relaxation's first steps, and DFT finished it. No distortion of lower symmetry was looked for, except any that an order of spins or orbitals brings, so the crystal may be unstable against one.", "The values with spin–orbit coupling rest on a further run, with no atom moved. All the others leave it out. In our tests on six compounds, our DFT code and VASP differed by 0.01 eV per atom on average in the coupling's effect on the formation energy.", "The hull is built from a list of measured and predicted phases of these elements, in the same method. Most of those were relaxed by a learned potential and then loosely by DFT, which in a few left the potential's cell as it was.", "In our tests the cohesive energies of 22 transition metals missed by 0.4 eV per atom on average, and a compound carries its elements' errors in proportion.", "The states at the Fermi level are averaged over about 0.1 eV.", "A label such as Ba1 counts that element's sites, in the structure's order.", "The formation energy is relative to bcc Ba, fcc Pt and tetragonal In.", "Our list of phases has no other structure of this formula, so none was compared."], "structure": {"cell": {"a": 17.918, "b": 4.546, "c": 11.235, "beta": 108.95}, "sites": [["Ba", "2a", 0, 0, 0], ["Ba", "4i", 0.1593, 0, 0.7083], ["Pt", "4i", 0.1982, 0, 0.1279], ["Pt", "4i", 0.3636, 0, 0.5576], ["Pt", "4i", 0.4768, 0, 0.2234], ["In", "2d", 0, 0.5, 0.5], ["In", "4i", 0.043, 0, 0.3517], ["In", "4i", 0.2179, 0, 0.3924], ["In", "4i", 0.3289, 0, 0.0389], ["In", "4i", 0.3699, 0, 0.7997]], "relaxed_in": "r²SCAN", "before_relaxation": {"source": "a calculated one from the Alexandria database", "space_group": "C2/m", "cell": {"a": 18.112, "b": 4.558, "c": 11.356, "beta": 108.66}, "sites": [["Ba", "2a", 0, 0, 0], ["Ba", "4i", 0.1587, 0, 0.7074], ["Pt", "4i", 0.1985, 0, 0.1282], ["Pt", "4i", 0.3632, 0, 0.5567], ["Pt", "4i", 0.4758, 0, 0.2216], ["In", "2d", 0, 0.5, 0.5], ["In", "4i", 0.0426, 0, 0.3494], ["In", "4i", 0.2183, 0, 0.392], ["In", "4i", 0.3286, 0, 0.0397], ["In", "4i", 0.371, 0, 0.8002]]}}, "values": {"formation_energy_eV_per_atom": -0.72, "energy_above_hull_meV_per_atom": 47, "cohesive_energy_eV_per_atom": 4.15, "band_gap_eV": 0.0, "states_at_fermi_level_per_eV_per_atom": 0.39, "unenhanced_sommerfeld_coefficient_mJ_per_K2_per_mol_of_atoms": 0.91, "density_g_per_cm3": 10.04, "volume_Å3_per_atom": 24.04, "magnetic_order": "none", "formation_energy_with_spin_orbit_eV_per_atom": -0.696, "band_gap_with_spin_orbit_eV": 0.0, "states_at_fermi_level_with_spin_orbit_per_eV_per_atom": 0.4, "dimensions_of_bonding": 3, "is_polar": false, "nearest_neighbours_Å": {"Pt–In": 2.67, "Ba–Pt": 3.37, "Ba–In": 3.46}, "neighbours": {"Ba1": "6 Pt (2 at 3.37 and 4 at 3.51 Å) and 10 In (4 at 3.50, 2 at 3.77 and 4 at 3.95 Å)", "Ba2": "11 In at 3.46 to 4.02 Å and 6 Pt (2 at 3.47, 2 at 3.60 and 2 at 3.67 Å)", "Pt1": "6 In (2 at 2.82, 1 at 2.83 and 3 at 2.88 Å) and 3 Ba (1 at 3.37 and 2 at 3.47 Å)", "Pt2": "7 In at 2.67 to 2.85 Å, 1 Pt at 3.11 Å and 2 Ba at 3.67 Å", "Pt3": "5 In at 2.75 to 3.00 Å, 1 Pt at 3.11 Å and 4 Ba (2 at 3.51 and 2 at 3.60 Å)", "In1": "4 Pt (2 at 2.72 and 2 at 3.00 Å), 4 In at 3.06 Å and 4 Ba at 3.80 Å", "In2": "4 Pt (2 at 2.75 and 2 at 2.81 Å), 3 In (1 at 3.02 and 2 at 3.06 Å) and 3 Ba (1 at 3.46, 1 at 3.77 and 1 at 3.87 Å) [2 more In at 3.50 Å]", "In3": "4 Pt (1 at 2.67, 2 at 2.85 and 1 at 2.88 Å), 5 In (1 at 3.02, 2 at 3.18 and 2 at 3.25 Å) and 3 Ba (2 at 3.59 and 1 at 4.02 Å)", "In4": "4 Pt (1 at 2.78, 1 at 2.83 and 2 at 2.88 Å), 1 In at 3.01 Å and 5 Ba (2 at 3.59, 2 at 3.95 and 1 at 3.96 Å) [2 more In at 3.51 Å]", "In5": "4 Pt (1 at 2.68, 2 at 2.82 and 1 at 2.84 Å), 5 In (1 at 3.01, 2 at 3.18 and 2 at 3.50 Å) and 3 Ba (2 at 3.50 and 1 at 3.57 Å)"}, "lowest_mixture_of_other_formulas": [{"formula": "Ba4Pt9In13", "space_group": "P-6m2", "share_of_atoms": 0.867, "formation_energy_eV_per_atom": -0.765, "structure_is_by_analogy": true}, {"formula": "BaPtIn2", "space_group": "Cmcm", "share_of_atoms": 0.133, "formation_energy_eV_per_atom": -0.779, "structure_is_from": "the Materials Project"}], "energy_above_that_mixture_meV_per_atom": 47}, "notes_on_the_results": {"notes": ["The relaxed crystal is itself among the listed phases, one from Alexandria.", "No lower state came from starting with parallel spins."]}, "run_times": {"relaxation_and_ground_state": ["The learned potential PET-MAD, first guess at the structure, which DFT may not use (18 atoms): 17 s on 4 vCPUs (AMD EPYC).", "Our DFT code, r²SCAN single point (18 atoms, 24 k-points, spin-polarised): 43 s on 4 vCPUs (Intel Xeon).", "Our DFT code, r²SCAN single point, 4 runs (18 atoms): from 10 s (96 k-points, light settings) to 21 s (225 k-points) on 16 vCPUs (AMD EPYC), summing to 62 s.", "Our DFT code, r²SCAN relaxation (18 atoms, 108 k-points, 5 steps): 22 s on 16 vCPUs (AMD EPYC).", "Our DFT code, r²SCAN single point with band energies (18 atoms, 108 k-points, bands at 138 k-points): 33 s on 16 vCPUs (AMD EPYC).", "Our DFT code, r²SCAN single point with density of states (18 atoms, 60 k-points, 480-point k-mesh for the density of states): 33 s on 16 vCPUs (AMD EPYC).", "Our DFT code, r²SCAN+SOC single point with density of states (18 atoms, 60 k-points, 480-point k-mesh for the density of states): 87 s on 16 vCPUs (AMD EPYC).", "Together these used 67 vCPU-minutes."]}}